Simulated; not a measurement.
{"series": "Ions by the loss of OMe from MCp(OMe)2, in the gas", "what_changes": "the central atom, M", "about": "These values are gathered from the members' own records, and the series may have further members that aren't given here. A pair of members is compared in the methods that have both. The methods disagree on it if two put it in opposite orders, each by more than any stated margin, and it's otherwise too close to tell if one is within that margin. Signs are counted likewise. A percentage is null where the mean size is within the margin. Agreement between methods doesn't show that they're right.", "quantities": [{"quantity": "the threshold at 0 K of dissociative attachment, with the electron on what is lost, in eV", "methods_and_checks": ["A threshold is the least energy that an electron has to bring for the parts at rest, with no barrier or resonance calculated, and a negative one means that the step gives out energy. Single points in PySCF, in a triple-zeta basis with diffuse functions (quadruple zeta for CCSD(T)), on ωB97X-D3(BJ) structures, with a shared spin–orbit shift and, unless the value is vertical, zero-point energy. A member may never have been made. Each ion has the lowest form that any start reached. Other isomers weren't searched for, and may lie lower. Thresholds of attachment aren't checked against measurements."], "members": [{"member": "e⁻ + TiCp(OMe)2 → TiCp(OMe) + OCH3⁻", "ωB97M-V": 2.87, "PBE0-D3(BJ)": 2.87, "r²SCAN-D4": 2.99, "B2GP-PLYP-D3(BJ)": 2.98}, {"member": "e⁻ + HfCp(OMe)2 → HfCp(OMe) + OCH3⁻", "note": "In ωB97M-V, HfCp(OMe) is a mixture of spins (⟨S²⟩ is 0.26, against 0.00 for a pure singlet), and no energy is corrected for that.", "ωB97M-V": 3.44, "PBE0-D3(BJ)": 3.55, "r²SCAN-D4": 3.65, "B2GP-PLYP-D3(BJ)": 3.64}, {"member": "e⁻ + MoCp(OMe)2 → MoCp(OMe) + OCH3⁻", "ωB97M-V": 1.8, "PBE0-D3(BJ)": 1.67, "r²SCAN-D4": 1.8, "B2GP-PLYP-D3(BJ)": 1.73}], "agreement": {"margin": 0.05, "all methods": {"on_each_member's_sign": {"agree": 3, "disagree": 0}, "on_each_pair's_order": {"agree": 3, "disagree": 0}}, "PBE0-D3(BJ) against ωB97M-V": {"on_each_member's_sign": {"agree": 3, "disagree": 0}, "on_each_pair's_order": {"agree": 3, "disagree": 0}, "mean_difference": -0.00667, "mean_absolute_difference_as_percent_of_the_mean_size": 3.0, "mean_absolute_difference_in_changes_between_members_as_percent_of_their_mean_size": 14.6}, "r²SCAN-D4 against ωB97M-V": {"on_each_member's_sign": {"agree": 3, "disagree": 0}, "on_each_pair's_order": {"agree": 3, "disagree": 0}, "mean_difference": 0.11, "mean_absolute_difference_as_percent_of_the_mean_size": 4.1, "mean_absolute_difference_in_changes_between_members_as_percent_of_their_mean_size": 12.8}, "B2GP-PLYP-D3(BJ) against ωB97M-V": {"on_each_member's_sign": {"agree": 3, "disagree": 0}, "on_each_pair's_order": {"agree": 3, "disagree": 0}, "mean_difference": 0.08, "mean_absolute_difference_as_percent_of_the_mean_size": 4.7, "mean_absolute_difference_in_changes_between_members_as_percent_of_their_mean_size": 16.5}}}, {"quantity": "the threshold at 0 K of dissociative ionisation, in eV", "methods_and_checks": ["A threshold is the least energy that an electron has to bring for the parts at rest, with no barrier or resonance calculated, and a negative one means that the step gives out energy. Single points in PySCF, in a triple-zeta basis with diffuse functions (quadruple zeta for CCSD(T)), on ωB97X-D3(BJ) structures, with a shared spin–orbit shift and, unless the value is vertical, zero-point energy. A member may never have been made. Each ion has the lowest form that any start reached. Other isomers weren't searched for, and may lie lower. The check that follows covers only the members that are marked as within it. On 16 measured thresholds of dissociative ionisation (of halomethanes, three hydrides and three carbonyls), ωB97M-V is off by a mean of 0.25 eV (2.1%), which passes the limit of 3% that was set beforehand, as do its trends."], "members": [{"member": "e⁻ + TiCp(OMe)2 → TiCp(OMe)⁺ + OCH3 + 2 e⁻", "ωB97M-V": 10.28, "PBE0-D3(BJ)": 10.18, "r²SCAN-D4": 10.34, "B2GP-PLYP-D3(BJ)": 10.38}, {"member": "e⁻ + HfCp(OMe)2 → HfCp(OMe)⁺ + OCH3 + 2 e⁻", "ωB97M-V": 10.87, "PBE0-D3(BJ)": 10.71, "r²SCAN-D4": 10.81, "B2GP-PLYP-D3(BJ)": 10.95}, {"member": "e⁻ + MoCp(OMe)2 → MoCp(OMe)⁺ + OCH3 + 2 e⁻", "ωB97M-V": 9.27, "PBE0-D3(BJ)": 8.93, "r²SCAN-D4": 9.04, "B2GP-PLYP-D3(BJ)": 9.17}], "agreement": {"margin": 0.05, "all methods": {"on_each_member's_sign": {"agree": 3, "disagree": 0}, "on_each_pair's_order": {"agree": 3, "disagree": 0}}, "PBE0-D3(BJ) against ωB97M-V": {"on_each_member's_sign": {"agree": 3, "disagree": 0}, "on_each_pair's_order": {"agree": 3, "disagree": 0}, "mean_difference": -0.2, "mean_absolute_difference_as_percent_of_the_mean_size": 2.0, "mean_absolute_difference_in_changes_between_members_as_percent_of_their_mean_size": 15.0}, "r²SCAN-D4 against ωB97M-V": {"on_each_member's_sign": {"agree": 3, "disagree": 0}, "on_each_pair's_order": {"agree": 3, "disagree": 0}, "mean_difference": -0.0767, "mean_absolute_difference_as_percent_of_the_mean_size": 1.2, "mean_absolute_difference_in_changes_between_members_as_percent_of_their_mean_size": 18.1}, "B2GP-PLYP-D3(BJ) against ωB97M-V": {"on_each_member's_sign": {"agree": 3, "disagree": 0}, "on_each_pair's_order": {"agree": 3, "disagree": 0}, "mean_difference": 0.0267, "mean_absolute_difference_as_percent_of_the_mean_size": 0.9, "mean_absolute_difference_in_changes_between_members_as_percent_of_their_mean_size": 12.5}}}, {"quantity": "the threshold at 0 K of dissociative attachment, with the electron on what remains, in eV", "methods_and_checks": ["A threshold is the least energy that an electron has to bring for the parts at rest, with no barrier or resonance calculated, and a negative one means that the step gives out energy. Single points in PySCF, in a triple-zeta basis with diffuse functions (quadruple zeta for CCSD(T)), on ωB97X-D3(BJ) structures, with a shared spin–orbit shift and, unless the value is vertical, zero-point energy. A member may never have been made. Each ion has the lowest form that any start reached. Other isomers weren't searched for, and may lie lower. Thresholds of attachment aren't checked against measurements."], "members": [{"member": "e⁻ + HfCp(OMe)2 → HfCp(OMe)⁻ + OCH3", "note": "In the reference determinant of B2GP-PLYP-D3(BJ), HfCp(OMe)⁻ is a mixture of spins (⟨S²⟩ is 0.94, against 0.75 for a pure doublet), which makes B2GP-PLYP-D3(BJ) less sure.", "ωB97M-V": 4.7, "PBE0-D3(BJ)": 4.63, "r²SCAN-D4": 4.7, "B2GP-PLYP-D3(BJ)": 4.86}, {"member": "e⁻ + MoCp(OMe)2 → MoCp(OMe)⁻ + OCH3", "note": "In the reference determinant of B2GP-PLYP-D3(BJ), MoCp(OMe)⁻ is a mixture of spins (⟨S²⟩ is 1.50, against 0.75 for a pure doublet), which makes B2GP-PLYP-D3(BJ) less sure. In B2GP-PLYP-D3(BJ), MoCp(OMe)⁻ slid away from the electronic state that it started in.", "ωB97M-V": 2.86, "PBE0-D3(BJ)": 2.75, "r²SCAN-D4": 2.83, "B2GP-PLYP-D3(BJ)": 3.14}], "agreement": {"margin": 0.05, "all methods": {"on_each_member's_sign": {"agree": 2, "disagree": 0}, "on_each_pair's_order": {"agree": 1, "disagree": 0}}, "PBE0-D3(BJ) against ωB97M-V": {"on_each_member's_sign": {"agree": 2, "disagree": 0}, "on_each_pair's_order": {"agree": 1, "disagree": 0}, "mean_difference": -0.09, "mean_absolute_difference_as_percent_of_the_mean_size": 2.4, "mean_absolute_difference_in_changes_between_members_as_percent_of_their_mean_size": 2.2}, "r²SCAN-D4 against ωB97M-V": {"on_each_member's_sign": {"agree": 2, "disagree": 0}, "on_each_pair's_order": {"agree": 1, "disagree": 0}, "mean_difference": -0.015, "mean_absolute_difference_as_percent_of_the_mean_size": 0.4, "mean_absolute_difference_in_changes_between_members_as_percent_of_their_mean_size": 1.6}, "B2GP-PLYP-D3(BJ) against ωB97M-V": {"on_each_member's_sign": {"agree": 2, "disagree": 0}, "on_each_pair's_order": {"agree": 1, "disagree": 0}, "mean_difference": 0.22, "mean_absolute_difference_as_percent_of_the_mean_size": 5.8, "mean_absolute_difference_in_changes_between_members_as_percent_of_their_mean_size": 6.5}}}]}